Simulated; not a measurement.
{"film": "amorphous In–Ga–Zn oxide (In:Ga:Zn = 1:4:1)", "defect": "an oxygen vacancy", "method": "Plane-wave PAW DFT in VASP 6.6.1, with the potentials In_d, Ga_d_GW, Zn, O and H, at 450 eV, in a periodic amorphous cell of about 72 metal atoms, made self-consistent at the one k-point (¼, ¼, ¼). Each run begins with a rough one in PBEsol, which in a charged cell gives a BRMIX warning, as it starts from neutral atoms. Every run is a single point at a structure that r²SCAN relaxed in our DFT code, in a cell that a learned potential had quenched. A defect's structure is a minimum from a search about one site. It needn't be the lowest there, nor its charge the stable one. The cell has one defect for about 100 O, and a uniform background cancels any charge. Its O are matched to the perfect film's by the least movement, which also names any vacant site, and a distance from the defect is from the nearest of that site and its H. r²SCAN and LAK are meta-GGAs, and HSE06 is a screened hybrid. A quadrupole coupling, as NMR sees it, is C_Q = eQV_zz/h, where V_zz is the largest principal value in size of the electric field gradient at the nucleus, with the atoms at rest and no spin. η is that tensor's asymmetry, from 0 to 1, and near 1 the sign of C_Q means little. Q is 2.85783 for ²H, −25.58 for ¹⁷O, 772 for ¹¹⁵In, 107 for ⁷¹Ga and 122 for ⁶⁷Zn, in mb (Pyykkö, Mol. Phys. 116, 1328, 2018), the last good to 8%. The cores are frozen, so their polarisation is left out. The atoms described are any H, any hydroxyl's O, the nearest metal to any H on metal and, where electrons are trapped, the nearby metal or pair of metals whose spheres gain most s electrons in r²SCAN. Beside an H, those must also match the metals that hold the electrons in our DFT code. If that leaves no O or no metal, the most changed one is added, which is that within 4 Å whose 1s level the defect moves most, up or down. In, Ga and Zn count as bonded to O within 2.65, 2.35 and 2.5 Å, and to H within 2.45, 2.2 and 2.25, and H to O within 1.3.", "film's_making": "The film is modelled by 8 cubic, periodic and stoichiometric cells of 174 atoms, with no surface and no hydrogen of their own. A learned potential cooled each from a melt, at 10 K/ps from 1,900 to 700 K, at no pressure. r²SCAN relaxed the cells to zero pressure, though a cube keeps a shear stress of about 1 GPa, and aged them: it put a vacancy (neutral, and +2) or a proton at each O, or a hydride beside each metal atom, relaxed, undid that and relaxed again, and kept any form that was over 0.04 eV lower with no O–O or metal–metal bond. A wider search can still find lower ones. A sputtered or ALD film isn't made so, and its structure may differ.", "known_errors": "Against PySCF's r²SCAN with all electrons in 11 small molecules, the gradients at In, Ga and Zn were on average 10 to 12% too small with the usual potentials, and 2 to 4% with semicore ones, which free the next s and p shells. With either they were about 4% too small at O, and 3% too large at H. In four cells of amorphous InGaZnO₄, semicore potentials raised In's by 10%, Ga's by 9% and Zn's by 4%. No value here is corrected for that. In five defects' cells with the usual potentials, a cutoff of 600 eV or four k-points moved an element's in r²SCAN by under 1% on average. No larger cell was tried, and no second code has repeated a film.", "lab_check": "Against seven measured couplings of Zn, Ga and O in crystalline oxides and hydroxides, r²SCAN's median miss was 20%, which misses our bar of 15%, LAK's 20% and HSE06's 18%. r²SCAN's were 20 to 26% too small at three Ga, 43% at the one Zn, and up to 17% too large at three O. With semicore potentials, which we tried afterwards, its median miss was 18%. We found none at In or H, or in a film.", "series": "Quadrupole couplings: oxygen vacancies in amorphous In–Ga–Zn oxide (In:Ga:Zn = 1:4:1)", "cell": {"name": "cell 5, site 133", "atoms_with_no_defect": "In12 Ga48 Zn12 O102", "side_Å": 12.86, "film's_density_g/cm³": 5.53}, "charge": "0", "metals_about_the_vacant_site_in_the_perfect_film": "Ga3Zn", "atoms_within_4_Å_of_the_defect_or_described_below,_by_their_numbers_in_this_cell,_xyz_in_Å": "the vacant site: 0.00 0.00 0.00; Ga 59: 1.23 0.44 -0.53; Ga 55: 0.18 -0.12 1.76; O 159: -2.02 -0.51 1.15; Ga 29: -2.25 0.85 -0.02; Zn 60: -0.82 -0.98 -2.19; O 122: -1.78 0.55 -1.80; O 171: 1.09 -0.32 -2.34; O 124: -1.25 2.43 0.23; O 81: 1.69 2.24 -0.82; O 169: 2.81 -0.71 -0.52; O 163: 0.29 1.63 2.49; O 84: 1.74 -1.12 2.32; O 92: 0.14 -3.13 1.07; O 111: -0.60 -0.91 3.35; Ga 51: 3.19 -1.30 1.22; Ga 46: -0.38 3.22 1.70; O 165: -0.57 -2.91 -2.16; Ga 20: 2.45 -1.69 -2.33; Zn 70: 0.75 -3.69 -0.65; Zn 66: 0.53 -2.60 2.99", "nuclei": [{"nucleus": "¹⁷O of atom 81", "is": "the most changed O within 4 Å", "neighbours_(and_how_many_O_each_metal_has)": "Ga at 1.88 Å (3 O), Zn at 1.92 Å (4 O), In at 2.09 Å (5 O)", "from_the_defect_Å": 2.92, "in_the_perfect_film": "Ga at 1.80 Å (4 O), Zn at 1.94 Å (4 O), In at 2.09 Å (5 O)", "moved_from_there_Å": 0.19, "in_the_perfect_film_in_r²SCAN": {"C_Q_MHz": 5.26, "η": 0.56}, "C_Q_MHz": {"r²SCAN": 5.26, "LAK": 4.88, "HSE06": 5.48}, "η": {"r²SCAN": 0.49, "LAK": 0.48, "HSE06": 0.5}}, {"nucleus": "⁷¹Ga of atom 59", "is": "a metal with a share of the trapped electrons", "neighbours": "O at 1.88, 1.94 and 1.96 Å; nearest metal Ga at 2.59 Å", "from_the_defect_Å": 1.41, "in_the_perfect_film": "O at 1.80, 1.85, 1.86 and 1.89 Å; nearest metal Zn at 2.82 Å", "moved_from_there_Å": 0.45, "s_electrons_gained_in_r²SCAN": 0.1, "in_the_perfect_film_in_r²SCAN": {"C_Q_MHz": 19.5, "η": 0.93}, "C_Q_MHz": {"r²SCAN": 23.9, "LAK": 24.8, "HSE06": 24.7}, "η": {"r²SCAN": 0.68, "LAK": 0.76, "HSE06": 0.71}}, {"nucleus": "⁷¹Ga of atom 55", "is": "a metal with a share of the trapped electrons", "neighbours": "O at 1.91, 1.93, 1.93 and 2.32 Å; nearest metal Ga at 2.59 Å", "from_the_defect_Å": 1.78, "in_the_perfect_film": "O at 1.88, 1.90, 1.90, 1.90 and 2.16 Å; nearest metal Zn at 2.72 Å", "moved_from_there_Å": 0.26, "s_electrons_gained_in_r²SCAN": 0.08, "in_the_perfect_film_in_r²SCAN": {"C_Q_MHz": -16.3, "η": 0.82}, "C_Q_MHz": {"r²SCAN": 19.1, "LAK": 19.9, "HSE06": 19.8}, "η": {"r²SCAN": 0.91, "LAK": 0.99, "HSE06": 0.94}}], "other_atoms_within_4_Å": {"columns": "the atom (and its neighbours), its distance from the defect in Å, C_Q in MHz in the perfect film in r²SCAN, the same here in r²SCAN, LAK and HSE06, and η here in r²SCAN", "rows": ["O 159 (Ga3) 2.38 -6.03 -6.01 -5.69 -6.29 0.79", "Ga 29 (4 O, was 5 O) 2.40 -13.1 -15.8 -16.0 -16.6 0.86", "Zn 60 (5 O) 2.54 -27.0 -31.0 -31.2 -32.4 0.84", "O 122 (Ga2Zn) 2.59 4.96 5.95 5.64 6.08 0.56", "O 171 (InGa2Zn) 2.60 -1.73 2.50 2.40 2.55 0.79", "O 124 (InGa2) 2.74 3.24 3.76 3.49 3.94 0.78", "O 169 (InGa3) 2.94 3.85 2.78 2.65 2.87 0.75", "O 163 (InGa2) 2.99 5.53 5.49 5.02 5.73 0.21", "O 84 (Ga2Zn) 3.11 4.79 4.23 3.91 4.38 0.61", "O 92 (GaZn2) 3.31 4.66 4.72 4.42 4.91 0.42", "O 111 (Ga2Zn) 3.52 -4.72 -4.99 -4.73 -5.21 0.73", "Ga 51 (4 O) 3.65 10.9 10.6 10.5 10.9 0.96", "Ga 46 (5 O) 3.66 15.5 15.8 15.9 16.4 0.53", "O 165 (Ga2Zn2) 3.67 -2.01 -2.25 -2.22 -2.29 0.34", "Ga 20 (5 O) 3.78 13.2 11.0 11.1 11.3 0.68", "Zn 70 (4 O) 3.83 -29.7 -29.4 -29.6 -30.8 0.63", "Zn 66 (5 O) 3.99 17.6 16.1 16.5 16.2 0.85"]}, "run_times": ["r²SCAN ground state, with core levels and field gradients, in VASP, 2 runs (173 to 174 atoms): 490 to 711 s each on 16 vCPUs (AMD EPYC, Intel Xeon).", "LAK ground state, with core levels and field gradients, in VASP (173 atoms): 862 s on 16 vCPUs (AMD EPYC).", "HSE06 ground state, with core levels and field gradients, in VASP (173 atoms): 3,511 s on 16 vCPUs (AMD EPYC)."]}